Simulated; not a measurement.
{"material": "amorphous SiO₂/largely crystalline HfO₂ with an oxide layer of 75% Ac and 25% Pb", "family": "dipole layers between amorphous silica and largely crystalline hafnia", "design": {"dopant": "Pb", "codopant": "Ac", "share": 75}, "added_cations_1e14_per_cm2": {"Ac": 5.44, "Pb": 1.81}, "method": "Learned potentials made this structure. NEP89 quenched the two films, and PET-MAD relaxed them, and then, with every mass set to 25 u, melted the middle of the stack at 5000 K, held it at 3200 K for 4.5 ps, cooled it to 1400 K in 9 ps and then to 100 K, and relaxed it. r²SCAN at 500 eV (PAW, Γ point, dipole correction) then relaxed it for up to 12 steps, towards 0.12 eV/Å. Atoms tagged 0 stayed where the potentials put them, and those tagged 2 moved as one body. The undoped stacks' and crystalline oxides' values were calculated beforehand in the DFT code, with the same PAW files. A threshold shift is the vacuum step of a blank, which is the same stack with a layer of HfO₂, less this stack's.", "check_against_measurements": "This method missed its check: for six elements, differences between mean shifts were 0.32 V off, where 0.25 was allowed and predicting no change gives 0.44. That supports a large change's direction, and not its size. The other quantities are unchecked. No measured shift was compared for Ac. No measured shift was compared for Pb.", "limits": "There is no silicon channel, gate metal or fixed charge, and the layer was put at the interface by hand. The potentials have no explicit long-range electrostatics. PET-MAD's energies favour large dipoles more than r²SCAN's do, so it probably exaggerates differences between layers. The slab's free faces can set its gap. The melt's height is fixed by an assumed volume for each oxide, which the added thickness mostly repeats.", "note": "This is one small glass. Its step scatters from glass to glass by 0.6 to 1.2 V, depending on the layer, so only the mean of many is a prediction. A state's shares are as the DFT code divides it among the atoms, and another division would give other shares.", "zero_of_the_shifts": "The blank only adds HfO₂ to HfO₂, which should shift nothing, yet its vacuum step lies 0.26 ± 0.05 V from that of the stack with no layer, for an unknown cause. So the zero of these shifts is unsure by about that much, and those from the blank were mostly more negative than the measured ones.", "threshold_shift_of_all_cells_V": {"mean": -0.815, "standard_error": 0.072, "cells": 127, "mean_from_the_stack_with_no_layer": -0.549}, "r2SCAN": {"vacuum_step_hafnia_less_silica_eV": 0.458, "slab_gap_eV": 2.762, "highest_filled_state_shares": {"O": 0.95, "Si": 0.0, "Hf": 0.02, "Ac": 0.03, "Pb": 0.0}, "lowest_empty_state_shares": {"O": 0.41, "Si": 0.03, "Hf": 0.0, "Ac": 0.01, "Pb": 0.55}, "threshold_shift_V": -1.797, "largest_force_left_eV_per_angstrom": 0.101, "dopants": {"Ac": {"effective_coordination_number": 5.75, "oxygen_bond_angstrom": 2.54, "share_of_its_oxygens_on_Si": 0.19, "share_of_its_oxygens_on_Hf": 0.81}, "Pb": {"effective_coordination_number": 2.8, "oxygen_bond_angstrom": 2.321, "share_of_its_oxygens_on_Si": 0.75, "share_of_its_oxygens_on_Hf": 0.5}}, "Si_O_Si_bridges": 44, "oxygens_on_one_Si": 8, "O_O_bonds": 0}, "structure_from_the_learned_potentials": {"cell_angstrom": [10.5, 10.5, 30.0], "elements": "O Si O O O O Si O O O Si O O O Si O O Si O Si O Si O O O Si O Si Si O Si Si O O O O Si O O O O O Si O O O O O Si Si Si Si O O O O O O O O Si O O Si Si Si O O Si O Si O Hf O O O Hf Hf Hf O O O Hf Hf O O O Hf Hf O O Hf O O O O Hf O O Hf Hf Hf O O O O O O Hf O Hf O O O O O Hf O Hf Hf O Hf O Hf O O O O O O Hf O Hf O O O O O Hf Hf O O O O Ac O O Ac Pb O O O Ac O O O Ac Ac Pb O O O Ac", "tags": "1010111101100101101110101000101111011100001000010010101001000001011011002222222111221221121211111221122211222111212121212121212122112212121112111111111111111111111", "positions_angstrom": [[3.03, 2.144, 13.474], [9.276, 6.598, 8.876], [1.432, 10.296, 10.616], [2.996, 5.014, 5.159], [9.389, 2.55, 10.303], [7.282, 10.219, 13.397], [10.332, 4.823, 12.852], [9.738, 0.413, 12.411], [1.563, 6.036, 6.89], [8.866, 6.478, 10.455], [10.388, 10.102, 11.061], [9.256, 2.443, 7.444], [2.486, 1.594, 8.883], [8.133, 2.224, 13.595], [8.118, 1.306, 7.333], [10.255, 8.555, 11.381], [4.86, 6.163, 12.307], [5.619, 5.34, 8.43], [3.666, 1.061, 11.129], [2.803, 0.384, 9.92], [8.719, 4.618, 12.877], [3.418, 9.474, 7.413], [3.809, 3.759, 11.523], [8.483, 7.932, 8.358], [4.965, 0.506, 14.38], [4.455, 5.193, 5.862], [5.246, 6.572, 5.5], [1.819, 4.564, 6.226], [5.708, 9.772, 13.683], [4.248, 5.209, 7.52], [3.684, 1.429, 14.861], [0.377, 3.259, 10.333], [0.581, 4.034, 14.016], [0.264, 4.54, 11.279], [0.328, 7.123, 8.822], [8.102, 7.681, 12.666], [8.156, 0.887, 12.701], [1.515, 2.435, 11.19], [0.644, 3.569, 8.731], [4.739, 2.2, 7.576], [10.146, 8.079, 6.448], [4.772, 8.794, 6.837], [9.422, 7.245, 11.822], [6.522, 4.073, 7.911], [7.016, 1.912, 6.299], [3.622, 9.763, 9.016], [6.17, 6.789, 7.958], [7.426, 1.133, 11.285], [5.922, 2.996, 6.82], [5.887, 7.631, 6.584], [8.373, 1.319, 9.996], [8.675, 8.676, 6.932], [0.565, 0.39, 17.6], [8.685, 10.321, 6.981], [9.386, 0.039, 9.861], [0.257, 4.085, 6.123], [2.465, 3.141, 6.748], [10.497, 6.461, 12.749], [2.119, 8.528, 7.266], [7.323, 1.287, 8.747], [10.026, 3.853, 7.577], [3.101, 0.407, 6.68], [5.366, 3.873, 5.56], [5.118, 4.718, 11.596], [0.922, 7.451, 7.329], [7.479, 3.794, 13.5], [6.297, 3.886, 12.342], [9.201, 5.213, 7.977], [3.015, 2.377, 11.864], [5.496, 5.206, 10.042], [3.167, 1.871, 7.428], [7.318, 8.254, 6.094], [9.619, 2.412, 23.311], [8.264, 9.416, 24.772], [3.013, 5.911, 24.782], [8.264, 5.911, 24.773], [9.632, 5.91, 23.305], [6.962, 4.159, 24.411], [9.631, 9.413, 23.303], [9.246, 6.656, 15.26], [9.4, 9.706, 15.519], [3.575, 0.403, 19.034], [1.717, 7.661, 24.412], [6.969, 7.662, 24.403], [9.427, 5.934, 21.167], [8.205, 0.676, 22.821], [5.814, 2.414, 24.84], [0.046, 2.378, 18.424], [8.026, 7.413, 20.73], [2.955, 4.154, 22.831], [3.697, 7.704, 19.201], [1.709, 0.664, 24.419], [9.585, 4.17, 19.14], [4.122, 9.428, 21.205], [4.82, 9.324, 17.358], [5.133, 6.045, 17.366], [5.372, 5.889, 19.462], [0.561, 2.412, 24.841], [5.484, 4.159, 23.027], [5.065, 9.35, 19.426], [2.822, 4.14, 20.728], [4.379, 5.912, 23.309], [0.236, 4.159, 23.028], [5.824, 5.917, 24.831], [6.738, 4.413, 18.836], [6.82, 2.511, 20.631], [2.968, 7.664, 22.827], [5.483, 0.666, 23.027], [4.367, 2.413, 23.318], [1.467, 2.838, 17.046], [2.585, 0.801, 20.747], [4.168, 5.745, 21.145], [5.825, 9.41, 24.833], [6.847, 5.75, 20.955], [5.494, 7.663, 23.015], [8.722, 9.369, 20.889], [6.962, 0.664, 24.41], [9.061, 1.084, 19.043], [4.379, 9.413, 23.311], [8.295, 8.225, 14.824], [3.005, 2.415, 24.8], [2.401, 7.857, 20.695], [8.206, 4.153, 22.823], [8.094, 4.107, 20.62], [0.572, 5.915, 24.836], [9.323, 2.45, 21.255], [3.013, 9.415, 24.783], [3.997, 2.422, 21.128], [0.235, 0.666, 23.028], [2.954, 0.675, 22.832], [5.373, 7.728, 16.391], [4.88, 9.141, 12.442], [1.711, 4.159, 24.418], [8.256, 2.414, 24.791], [1.629, 5.846, 20.604], [0.246, 7.662, 23.018], [9.355, 2.719, 16.774], [8.219, 7.664, 22.818], [8.055, 0.891, 20.732], [0.14, 6.095, 19.233], [1.57, 2.483, 20.072], [0.571, 9.409, 24.834], [1.524, 9.654, 20.874], [3.528, 7.456, 15.435], [5.362, 2.341, 18.708], [7.05, 4.264, 14.939], [0.989, 7.953, 19.04], [0.246, 1.709, 15.182], [6.224, 7.767, 11.174], [6.068, 8.458, 14.57], [0.803, 5.567, 17.469], [4.108, 2.532, 15.945], [8.462, 5.012, 16.737], [7.382, 7.96, 16.635], [6.54, 0.176, 19.428], [6.336, 7.787, 19.563], [2.327, 9.383, 17.273], [9.132, 9.427, 17.995], [3.17, 7.554, 13.246], [8.895, 7.078, 18.9], [2.494, 0.425, 15.341], [3.828, 4.303, 18.97], [2.805, 4.69, 16.601]]}, "structure_after_r2SCAN": {"cell_angstrom": [10.5, 10.5, 30.0], "elements": "O Si O O O O Si O O O Si O O O Si O O Si O Si O Si O O O Si O Si Si O Si Si O O O O Si O O O O O Si O O O O O Si Si Si Si O O O O O O O O Si O O Si Si Si O O Si O Si O Hf O O O Hf Hf Hf O O O Hf Hf O O O Hf Hf O O Hf O O O O Hf O O Hf Hf Hf O O O O O O Hf O Hf O O O O O Hf O Hf Hf O Hf O Hf O O O O O O Hf O Hf O O O O O Hf Hf O O O O Ac O O Ac Pb O O O Ac O O O Ac Ac Pb O O O Ac", "tags": "1010111101100101101110101000101111011100001000010010101001000001011011002222222111221221121211111221122211222111212121212121212122112212121112111111111111111111111", "positions_angstrom": [[2.919, 2.14, 13.431], [9.276, 6.598, 8.876], [1.427, 10.267, 10.61], [2.996, 5.014, 5.159], [9.335, 2.569, 10.304], [7.104, 10.178, 13.382], [10.275, 4.84, 12.852], [9.64, 0.296, 12.362], [1.563, 6.036, 6.89], [8.829, 6.435, 10.422], [10.366, 10.06, 11.02], [9.256, 2.443, 7.444], [2.486, 1.594, 8.883], [8.05, 2.137, 13.459], [8.118, 1.306, 7.333], [10.236, 8.497, 11.259], [4.858, 6.108, 12.287], [5.619, 5.34, 8.43], [3.638, 1.095, 11.109], [2.793, 0.38, 9.928], [8.688, 4.507, 12.854], [3.418, 9.474, 7.413], [3.728, 3.77, 11.492], [8.483, 7.932, 8.358], [4.732, 0.382, 14.294], [4.455, 5.193, 5.862], [5.246, 6.572, 5.5], [1.819, 4.564, 6.226], [5.497, 9.724, 13.508], [4.248, 5.209, 7.52], [3.44, 1.298, 14.792], [0.327, 3.279, 10.341], [0.645, 4.148, 13.98], [0.228, 4.575, 11.264], [0.328, 7.123, 8.822], [7.997, 7.76, 12.514], [8.05, 0.76, 12.649], [1.446, 2.422, 11.162], [0.644, 3.569, 8.731], [4.739, 2.2, 7.576], [10.146, 8.079, 6.448], [4.772, 8.794, 6.837], [9.338, 7.257, 11.774], [6.522, 4.073, 7.911], [7.016, 1.912, 6.299], [3.622, 9.763, 9.016], [6.17, 6.789, 7.958], [7.377, 0.982, 11.207], [5.922, 2.996, 6.82], [5.887, 7.631, 6.584], [8.372, 1.298, 9.992], [8.675, 8.676, 6.932], [0.114, 0.378, 17.447], [8.685, 10.321, 6.981], [9.428, 0.064, 9.791], [0.257, 4.085, 6.123], [2.465, 3.141, 6.748], [10.354, 6.484, 12.761], [2.119, 8.528, 7.266], [7.323, 1.287, 8.747], [10.026, 3.853, 7.577], [3.101, 0.407, 6.68], [5.366, 3.873, 5.56], [5.07, 4.683, 11.545], [0.922, 7.451, 7.329], [7.377, 3.689, 13.323], [6.318, 3.791, 12.054], [9.201, 5.213, 7.977], [2.946, 2.388, 11.848], [5.399, 5.212, 9.997], [3.167, 1.871, 7.428], [7.318, 8.254, 6.094], [8.914, 2.327, 23.055], [7.559, 9.33, 24.516], [2.308, 5.826, 24.526], [7.559, 5.826, 24.517], [8.927, 5.825, 23.049], [6.258, 4.074, 24.155], [8.927, 9.328, 23.047], [8.684, 6.517, 15.138], [9.362, 9.492, 15.324], [2.94, 0.293, 18.796], [1.012, 7.576, 24.156], [6.264, 7.577, 24.147], [8.763, 5.843, 20.935], [7.5, 0.59, 22.565], [5.109, 2.328, 24.584], [-0.512, 2.294, 18.22], [7.351, 7.308, 20.481], [2.251, 4.069, 22.574], [2.964, 7.69, 18.902], [1.004, 0.578, 24.163], [8.98, 4.07, 18.917], [3.419, 9.33, 20.96], [4.252, 9.242, 17.118], [4.804, 6.081, 17.112], [4.78, 5.766, 19.202], [-0.143, 2.327, 24.585], [4.78, 4.074, 22.771], [4.401, 9.258, 19.198], [2.214, 4.088, 20.461], [3.675, 5.827, 23.053], [-0.469, 4.074, 22.772], [5.119, 5.832, 24.575], [6.148, 4.292, 18.609], [6.18, 2.415, 20.402], [2.263, 7.579, 22.571], [4.778, 0.581, 22.771], [3.662, 2.328, 23.062], [0.998, 2.772, 16.882], [1.933, 0.727, 20.478], [3.526, 5.684, 20.892], [5.12, 9.325, 24.577], [6.189, 5.638, 20.716], [4.79, 7.578, 22.759], [8.086, 9.264, 20.634], [6.257, 0.579, 24.154], [8.453, 1.031, 18.809], [3.674, 9.328, 23.055], [8.01, 8.2, 14.717], [2.3, 2.33, 24.544], [1.718, 7.81, 20.45], [7.501, 4.068, 22.567], [7.442, 3.993, 20.378], [-0.133, 5.83, 24.58], [8.673, 2.368, 21.014], [2.308, 9.33, 24.527], [3.326, 2.34, 20.885], [-0.469, 0.581, 22.772], [2.25, 0.59, 22.576], [5.006, 7.754, 16.149], [4.772, 9.238, 12.148], [1.006, 4.074, 24.162], [7.551, 2.328, 24.534], [0.985, 5.766, 20.382], [-0.459, 7.577, 22.762], [8.89, 2.632, 16.526], [7.514, 7.579, 22.562], [7.4, 0.807, 20.474], [-0.504, 5.984, 19.033], [0.943, 2.442, 19.838], [-0.133, 9.324, 24.578], [0.837, 9.606, 20.641], [3.161, 7.43, 15.142], [4.698, 2.202, 18.422], [6.69, 4.104, 14.659], [0.267, 7.881, 18.854], [-0.087, 1.506, 15.109], [6.113, 7.748, 11.097], [5.746, 8.298, 14.249], [0.242, 5.496, 17.296], [3.836, 2.338, 15.939], [7.823, 4.854, 16.647], [6.958, 8.284, 16.45], [5.871, 0.076, 19.253], [5.652, 7.698, 19.377], [1.754, 9.151, 16.979], [8.726, 9.313, 17.946], [3.01, 7.51, 12.998], [8.208, 6.915, 18.664], [2.204, 0.306, 15.133], [3.246, 4.285, 18.705], [2.169, 4.629, 16.277]]}, "run_times": ["melt and quench of 2 cells with the learned potential PET-MAD, 64 runs (163 atoms): 2,033 to 6,212 s each on 4 vCPUs (AMD EPYC, Intel Xeon).", "r²SCAN relaxation, 128 runs (163 atoms): 341 to 1,994 s each on 16 vCPUs (AMD EPYC, Intel Xeon).", "HSE06 single point, 4 runs (163 atoms): 802 to 1,280 s each on 16 vCPUs (AMD EPYC, Intel Xeon)."]}